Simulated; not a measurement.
{"material": "amorphous Hf₁O₁.₂₂N₀.₅₂ on monolayer WSe₂", "family": "amorphous insulators on monolayer channels", "design": {"channel": "WSe2", "host": "Hf", "guest": null, "share": 0.1, "nitrogen": 0.3}, "what": "one periodic stack of amorphous Hf₁O₁.₂₂N₀.₅₂ and monolayer WSe₂, with two interfaces", "formula": "Hf44W12H8N24O56Se24", "method": "A stack is periodic, with one perfect trigonal prismatic sheet of 12 formula units between the two faces of a film of the insulator. The film was melted and quenched alone by the learned potential PET-MAD, with every mass set to 25 u, and four hydrogens on each face, which extra anions balance (two H₂O in an oxide). Restraints kept it within 21 Å, the anions apart, and each hydrogen on an anion near its face. That potential, with D3's dispersion, laid the sheet on the film and set the stack's height. Then r²SCAN+rVV10 relaxed its atoms for up to about eight steps at Γ, and r²SCAN at one other k-point lined up the sheet and the film's middle by the potentials at their atoms. The insulator's edges are medians over 6 cells of the glass alone, which PET-MAD quenched and r²SCAN relaxed. They are from PBE0 with 1/ε∞ of exact exchange, in one snapshot of PET-MAD's zero-point and 300 K vibrations. The sheet is cut from the 2H crystal, as r²SCAN+rVV10 relaxes that. Its edges are the free sheet's in HSE06, each moved as spin–orbit coupling moves r²SCAN's. The code is our DFT code, but for the crystal, the spin–orbit shifts and the glass's ε∞, which are VASP's.", "check_against_measurements": {"summary": "This method failed its check, against 20 barriers for holes by photoemission on MoS₂ and WS₂ of one or more layers. A change of insulator was 1.31 eV off (root mean square), where 0.5 was allowed and predicting no change gives 1.28. The values were 1.0 eV off, and the worst, one each of TiO₂ and ZnO, 2.5 eV. Three changes of channel on silica were 0.95 eV off, against 0.57. Six conduction edges by internal photoemission were from 0.4 eV too low to 1.4 eV too high. These figures are from before hydrogen was tethered to the anions in the melt. The channel's gap, which the barrier for electrons subtracts, is unchecked, as are the density, the permittivity and the bonds.", "properties": {}}, "caveats": ["The barriers rest on the dipoles of the film's faces, which the potential and the assumed amount of hydrogen set, and the standard errors leave that out. The potential feels no long-range field, and nothing keeps a film unpolarised. So a stack's barriers are for the film's middle, between faces whose own can differ by 2 eV. An insulator that is grown on a sheet may meet it quite differently, and its screening of the sheet's gap isn't included.", "A stack has a gap if r²SCAN gives it over 0.3 eV at its one k-point. The others are averaged in, and the mean is unsound if they are the majority.", "By our own rule, a cell is partly crystallised if its cations' strongest Bragg peak is over half a perfect crystal's. Glassy ones have 0.15 to 0.4 of it, and some lie between.", "The hybrid's gaps of these glasses can miss those of real films by about 2 eV either way. Silica's is 9.9 eV against a measured 8.9 (Afanas'ev and Stesmans, 2000).", "The quick quench leaves defects in some films, such as molecules of water, or silicon with under four anions."], "this_stack": {"electron_barrier_ev": 1.213, "hole_barrier_ev": 1.335, "r2scan_gap_at_one_k_point_ev": 2.199}, "mean_of_all_stacks": {"electron_barrier_ev": 1.164, "hole_barrier_ev": 1.382, "percent_with_a_gap": 100.0}, "partly_crystallised": false, "strongest_bragg_peak_of_the_cations": 0.495, "closest_pair_across_without_hydrogen": {"atoms": "Se–N", "angstrom": 3.08}, "hydrogens_on_no_anion": 0, "oxygens_with_two_or_more_hydrogens": 0, "quench_ps": 14.1, "structure_from_learned_potential": {"lattice_angstrom": [[11.424, 0.0, 0.0], [-5.712, 9.894, 0.0], [0.0, 0.0, 24.188]], "sites_fractional": [["W", 0.1845, 0.6692, 0.0652], ["Se", 0.8506, 0.3362, 0.9959], ["Se", 0.8512, 0.3358, 0.1339], ["W", 0.3508, 0.0021, 0.063], ["Se", 0.0179, 0.6672, 0.9965], ["Se", 0.0176, 0.6706, 0.1333], ["W", 0.1842, 0.1711, 0.0626], ["Se", 0.85, 0.8355, 0.9955], ["Se", 0.8536, 0.8365, 0.1315], ["W", 0.3496, 0.5015, 0.0641], ["Se", 0.0167, 0.1699, 0.9943], ["Se", 0.019, 0.1697, 0.133], ["W", 0.5185, 0.8367, 0.0654], ["Se", 0.1838, 0.5032, 0.9957], ["Se", 0.1838, 0.5018, 0.1336], ["W", 0.5154, 0.3341, 0.0647], ["Se", 0.1844, 0.0028, 0.9937], ["Se", 0.1847, 0.0057, 0.1303], ["W", 0.6835, 0.6684, 0.0645], ["Se", 0.3521, 0.3372, 0.9945], ["Se", 0.3491, 0.3349, 0.133], ["W", 0.8523, 0.0041, 0.0641], ["Se", 0.5179, 0.6699, 0.9959], ["Se", 0.5158, 0.6672, 0.1328], ["W", 0.6854, 0.1691, 0.0649], ["Se", 0.3519, 0.8345, 0.9959], ["Se", 0.3508, 0.8376, 0.1336], ["W", 0.8504, 0.5016, 0.0655], ["Se", 0.5195, 0.1692, 0.9955], ["Se", 0.5157, 0.166, 0.1324], ["W", 0.0186, 0.8362, 0.0632], ["Se", 0.6824, 0.4998, 0.9973], ["Se", 0.6824, 0.5016, 0.1338], ["W", 0.0173, 0.3356, 0.0645], ["Se", 0.6841, 0.0024, 0.9959], ["Se", 0.6872, 0.004, 0.134], ["Hf", 0.1418, 0.9098, 0.3299], ["O", 0.4578, 0.2424, 0.8754], ["O", 0.5516, 0.3785, 0.6778], ["Hf", 0.5725, 0.2521, 0.8133], ["O", 0.1751, 0.0113, 0.7031], ["Hf", 0.3288, 0.0195, 0.7463], ["O", 0.4354, 0.1321, 0.4665], ["O", 0.9333, 0.938, 0.6917], ["N", 0.7063, 0.4478, 0.7694], ["O", 0.6069, 0.0514, 0.4228], ["Hf", 0.7398, 0.5328, 0.6834], ["O", 0.4632, 0.8297, 0.634], ["O", 0.1271, 0.6491, 0.4754], ["Hf", 0.7919, 0.8269, 0.3234], ["Hf", 0.7719, 0.0107, 0.4298], ["Hf", 0.2378, 0.3896, 0.6142], ["O", 0.3079, 0.6012, 0.62], ["N", 0.9599, 0.429, 0.4156], ["N", 0.4153, 0.2342, 0.7673], ["O", 0.3977, 0.6695, 0.5156], ["O", 0.7412, 0.4776, 0.3037], ["O", 0.056, 0.5301, 0.3207], ["O", 0.8227, 0.8515, 0.7898], ["N", 0.175, 0.0853, 0.3651], ["O", 0.7757, 0.0464, 0.7068], ["N", 0.7085, 0.9583, 0.3461], ["O", 0.9783, 0.7465, 0.7738], ["N", 0.1921, 0.9049, 0.2503], ["Hf", 0.6611, 0.2822, 0.301], ["O", 0.2596, 0.2213, 0.4553], ["O", 0.5016, 0.2198, 0.255], ["O", 0.4852, 0.2937, 0.5618], ["Hf", 0.1887, 0.5988, 0.5502], ["Hf", 0.776, 0.6504, 0.8083], ["Hf", 0.1111, 0.0553, 0.6351], ["N", 0.8895, 0.8866, 0.3982], ["Hf", 0.1762, 0.3587, 0.7506], ["O", 0.6826, 0.8227, 0.6306], ["Hf", 0.7363, 0.8532, 0.7156], ["O", 0.5795, 0.5737, 0.8141], ["N", 0.8114, 0.2361, 0.2919], ["Hf", 0.5991, 0.2546, 0.6282], ["O", 0.8794, 0.9557, 0.4968], ["O", 0.636, 0.6501, 0.3493], ["O", 0.9379, 0.0849, 0.6055], ["N", 0.847, 0.6509, 0.8834], ["N", 0.6328, 0.8149, 0.4481], ["O", 0.9796, 0.3015, 0.7403], ["Hf", 0.2179, 0.3075, 0.3803], ["Hf", 0.7684, 0.7429, 0.4583], ["O", 0.5921, 0.281, 0.3767], ["Hf", 0.0318, 0.9572, 0.768], ["N", 0.0022, 0.19, 0.4145], ["O", 0.0662, 0.6541, 0.5916], ["O", 0.9357, 0.7666, 0.3028], ["Hf", 0.6081, 0.4803, 0.382], ["N", 0.6857, 0.8213, 0.2458], ["N", 0.745, 0.4826, 0.6005], ["N", 0.2393, 0.4786, 0.4162], ["O", 0.1389, 0.2404, 0.6777], ["Hf", 0.4098, 0.9596, 0.6028], ["N", 0.5345, 0.9688, 0.2725], ["Hf", 0.5073, 0.7005, 0.5856], ["O", 0.1018, 0.1585, 0.7888], ["O", 0.8162, 0.588, 0.4051], ["Hf", 0.8633, 0.3907, 0.7526], ["Hf", 0.3585, 0.6993, 0.7034], ["Hf", 0.3963, 0.0214, 0.2554], ["O", 0.9157, 0.7065, 0.501], ["O", 0.1014, 0.7461, 0.3757], ["O", 0.2746, 0.8117, 0.7266], ["O", 0.7047, 0.3882, 0.4892], ["Hf", 0.0132, 0.3267, 0.4754], ["O", 0.3548, 0.4805, 0.702], ["Hf", 0.9263, 0.6037, 0.3361], ["Hf", 0.1722, 0.6109, 0.3983], ["O", 0.7226, 0.2111, 0.7827], ["N", 0.573, 0.5406, 0.4573], ["O", 0.2105, 0.2152, 0.5779], ["N", 0.3625, 0.0013, 0.3424], ["O", 0.3801, 0.7412, 0.3866], ["N", 0.78, 0.2788, 0.6609], ["N", 0.2004, 0.7458, 0.8619], ["Hf", 0.3103, 0.1512, 0.5269], ["N", 0.5691, 0.1101, 0.5641], ["N", 0.2514, 0.0061, 0.5907], ["O", 0.3186, 0.3858, 0.8059], ["O", 0.1231, 0.3079, 0.3122], ["O", 0.688, 0.7072, 0.5433], ["Hf", 0.0554, 0.038, 0.4365], ["Hf", 0.4574, 0.6414, 0.4427], ["O", 0.2883, 0.8133, 0.5478], ["Hf", 0.8376, 0.8967, 0.5765], ["Hf", 0.609, 0.4861, 0.5433], ["O", 0.6691, 0.647, 0.7119], ["O", 0.5422, 0.833, 0.7371], ["O", 0.8124, 0.1738, 0.4867], ["Hf", 0.7359, 0.032, 0.2686], ["O", 0.4873, 0.0433, 0.7946], ["O", 0.9173, 0.0126, 0.2739], ["O", 0.927, 0.5464, 0.6936], ["Hf", 0.5059, 0.9281, 0.3588], ["Hf", 0.6327, 0.1833, 0.4881], ["O", 0.15, 0.9684, 0.4863], ["N", 0.2054, 0.995, 0.8122], ["O", 0.1746, 0.4135, 0.5307], ["Hf", 0.1133, 0.8271, 0.5453], ["Hf", 0.9221, 0.4624, 0.6164], ["O", 0.9796, 0.505, 0.8105], ["Hf", 0.6099, 0.0498, 0.7306], ["Hf", 0.1186, 0.6852, 0.7865], ["Hf", 0.4882, 0.4472, 0.7523], ["N", 0.4843, 0.0793, 0.6782], ["Hf", 0.928, 0.2139, 0.663], ["Hf", 0.2844, 0.1941, 0.8329], ["O", 0.2085, 0.5647, 0.7536], ["O", 0.4616, 0.5075, 0.5877], ["O", 0.4109, 0.3488, 0.3624], ["Hf", 0.379, 0.1607, 0.3919], ["Hf", 0.9755, 0.3285, 0.3414], ["O", 0.9526, 0.4354, 0.5311], ["O", 0.9878, 0.8693, 0.5946], ["N", 0.06, 0.3981, 0.6256], ["Hf", 0.9012, 0.5311, 0.4731], ["H", 0.5858, 0.7533, 0.2426], ["H", 0.0004, 0.0892, 0.2871], ["H", 0.732, 0.8084, 0.2122], ["H", 0.1182, 0.8607, 0.2216], ["H", 0.7931, 0.6155, 0.9186], ["H", 0.2607, 0.8439, 0.8721], ["H", 0.2102, 0.6842, 0.8893], ["H", 0.9448, 0.6769, 0.8898]]}, "structure_after_r2scan": {"lattice_angstrom": [[11.424, 0.0, 0.0], [-5.712, 9.894, 0.0], [0.0, 0.0, 24.188]], "sites_fractional": [["W", 0.1316, 0.5992, 0.0595], ["Se", 0.7965, 0.2668, 0.9894], ["Se", 0.7963, 0.2659, 0.1278], ["W", 0.2956, 0.9319, 0.0575], ["Se", 0.9666, 0.5976, 0.9903], ["Se", 0.9639, 0.6015, 0.1275], ["W", 0.1295, 0.1004, 0.057], ["Se", 0.7957, 0.7674, 0.9885], ["Se", 0.7984, 0.7656, 0.1251], ["W", 0.2971, 0.4331, 0.0585], ["Se", 0.9629, 0.1011, 0.9884], ["Se", 0.9638, 0.0997, 0.1272], ["W", 0.4642, 0.7669, 0.0586], ["Se", 0.1308, 0.4334, 0.9896], ["Se", 0.1305, 0.4318, 0.1282], ["W", 0.4622, 0.2651, 0.0582], ["Se", 0.1302, 0.9334, 0.9873], ["Se", 0.1276, 0.9325, 0.1247], ["W", 0.6294, 0.5995, 0.0577], ["Se", 0.297, 0.2672, 0.9886], ["Se", 0.2955, 0.2647, 0.1273], ["W", 0.7971, 0.9343, 0.0577], ["Se", 0.463, 0.6, 0.989], ["Se", 0.4643, 0.6003, 0.1276], ["W", 0.6293, 0.0998, 0.0581], ["Se", 0.2972, 0.765, 0.9899], ["Se", 0.2979, 0.768, 0.1279], ["W", 0.7967, 0.4329, 0.0588], ["Se", 0.4626, 0.0989, 0.9888], ["Se", 0.4604, 0.0966, 0.1271], ["W", 0.9635, 0.7659, 0.0563], ["Se", 0.6294, 0.4317, 0.9898], ["Se", 0.6291, 0.433, 0.1273], ["W", 0.9636, 0.2667, 0.0585], ["Se", 0.6295, 0.9335, 0.9889], ["Se", 0.6314, 0.9351, 0.1269], ["Hf", 0.1656, 0.9364, 0.3295], ["O", 0.4653, 0.2592, 0.8772], ["O", 0.5644, 0.3983, 0.6799], ["Hf", 0.5797, 0.2677, 0.8154], ["O", 0.1811, 0.026, 0.7059], ["Hf", 0.3336, 0.0343, 0.7495], ["O", 0.4531, 0.1529, 0.469], ["O", 0.9421, 0.9613, 0.6948], ["N", 0.7139, 0.4623, 0.7707], ["O", 0.6257, 0.0729, 0.4258], ["Hf", 0.7538, 0.5521, 0.6872], ["O", 0.4777, 0.8477, 0.6372], ["O", 0.1416, 0.6731, 0.4779], ["Hf", 0.8179, 0.8526, 0.3246], ["Hf", 0.79, 0.0338, 0.4337], ["Hf", 0.2487, 0.4072, 0.616], ["O", 0.3206, 0.6196, 0.6214], ["N", 0.9815, 0.4483, 0.4204], ["N", 0.4231, 0.2508, 0.7694], ["O", 0.4169, 0.6947, 0.519], ["O", 0.7669, 0.5045, 0.3015], ["O", 0.0731, 0.5502, 0.3245], ["O", 0.8301, 0.8707, 0.7938], ["N", 0.197, 0.1058, 0.3679], ["O", 0.7785, 0.0619, 0.7085], ["N", 0.7313, 0.9819, 0.3492], ["O", 0.9797, 0.7622, 0.7741], ["N", 0.222, 0.9429, 0.2483], ["Hf", 0.6859, 0.3093, 0.3005], ["O", 0.2798, 0.2427, 0.4576], ["O", 0.5381, 0.2398, 0.2483], ["O", 0.5025, 0.3136, 0.5641], ["Hf", 0.2066, 0.623, 0.5522], ["Hf", 0.7805, 0.6661, 0.8103], ["Hf", 0.1224, 0.0739, 0.6375], ["N", 0.9128, 0.9028, 0.3997], ["Hf", 0.1837, 0.3759, 0.7512], ["O", 0.6973, 0.839, 0.6338], ["Hf", 0.7456, 0.8716, 0.7187], ["O", 0.5855, 0.5892, 0.8154], ["N", 0.8324, 0.2594, 0.2956], ["Hf", 0.6118, 0.2733, 0.6317], ["O", 0.8935, 0.9739, 0.498], ["O", 0.6632, 0.6736, 0.347], ["O", 0.9491, 0.1021, 0.6068], ["N", 0.8385, 0.6324, 0.8842], ["N", 0.651, 0.8364, 0.448], ["O", 0.9853, 0.311, 0.7423], ["Hf", 0.2406, 0.3333, 0.3848], ["Hf", 0.7856, 0.7633, 0.4591], ["O", 0.6133, 0.306, 0.3759], ["Hf", 0.038, 0.977, 0.771], ["N", 0.0214, 0.2114, 0.4185], ["O", 0.0857, 0.6769, 0.596], ["O", 0.963, 0.795, 0.3017], ["Hf", 0.6281, 0.504, 0.3816], ["N", 0.7239, 0.8558, 0.243], ["N", 0.7615, 0.5049, 0.6036], ["N", 0.2637, 0.5053, 0.4184], ["O", 0.1515, 0.2575, 0.6794], ["Hf", 0.422, 0.977, 0.6071], ["N", 0.5556, 0.9827, 0.2745], ["Hf", 0.5221, 0.7167, 0.5889], ["O", 0.1082, 0.1766, 0.7916], ["O", 0.8376, 0.6058, 0.4051], ["Hf", 0.8696, 0.4, 0.7544], ["Hf", 0.3666, 0.7132, 0.7046], ["Hf", 0.424, 0.0437, 0.2576], ["O", 0.9255, 0.7217, 0.5044], ["O", 0.1248, 0.7714, 0.3751], ["O", 0.2814, 0.827, 0.7255], ["O", 0.7205, 0.4055, 0.4919], ["Hf", 0.0256, 0.3434, 0.4809], ["O", 0.3656, 0.5005, 0.7032], ["Hf", 0.9476, 0.6302, 0.3356], ["Hf", 0.1884, 0.6337, 0.4014], ["O", 0.7273, 0.2236, 0.7855], ["N", 0.5942, 0.5643, 0.457], ["O", 0.2229, 0.2332, 0.5793], ["N", 0.3889, 0.0284, 0.343], ["O", 0.3961, 0.765, 0.3906], ["N", 0.7946, 0.3015, 0.6637], ["N", 0.2079, 0.7631, 0.8544], ["Hf", 0.3262, 0.1707, 0.5302], ["N", 0.5815, 0.1269, 0.5683], ["N", 0.2632, 0.0249, 0.5943], ["O", 0.3262, 0.403, 0.8061], ["O", 0.1419, 0.3274, 0.3167], ["O", 0.6984, 0.7267, 0.5449], ["Hf", 0.0743, 0.0587, 0.4381], ["Hf", 0.4724, 0.6624, 0.446], ["O", 0.304, 0.836, 0.5499], ["Hf", 0.8494, 0.9145, 0.578], ["Hf", 0.6269, 0.5071, 0.5462], ["O", 0.684, 0.6663, 0.7157], ["O", 0.5485, 0.8443, 0.7406], ["O", 0.8275, 0.193, 0.4922], ["Hf", 0.7579, 0.0555, 0.273], ["O", 0.4905, 0.0568, 0.7983], ["O", 0.9439, 0.042, 0.2781], ["O", 0.9442, 0.566, 0.6985], ["Hf", 0.5275, 0.9482, 0.3617], ["Hf", 0.646, 0.2007, 0.4922], ["O", 0.1653, 0.9891, 0.4899], ["N", 0.2111, 0.0138, 0.815], ["O", 0.1927, 0.4372, 0.533], ["Hf", 0.127, 0.8472, 0.5488], ["Hf", 0.9395, 0.4848, 0.6198], ["O", 0.9879, 0.5162, 0.8116], ["Hf", 0.6114, 0.0585, 0.7353], ["Hf", 0.1155, 0.6934, 0.7811], ["Hf", 0.4961, 0.4631, 0.7533], ["N", 0.496, 0.099, 0.6821], ["Hf", 0.9345, 0.2274, 0.6651], ["Hf", 0.2924, 0.2135, 0.8345], ["O", 0.2098, 0.5764, 0.7511], ["O", 0.4754, 0.5244, 0.5897], ["O", 0.4305, 0.3708, 0.3641], ["Hf", 0.4012, 0.1842, 0.3942], ["Hf", 0.9953, 0.349, 0.3456], ["O", 0.9715, 0.4599, 0.5348], ["O", 0.9986, 0.8878, 0.5972], ["N", 0.0714, 0.4127, 0.6288], ["Hf", 0.9155, 0.5493, 0.4754], ["H", 0.6305, 0.779, 0.2326], ["H", 0.0248, 0.1212, 0.2919], ["H", 0.7904, 0.8592, 0.2144], ["H", 0.1391, 0.901, 0.2238], ["H", 0.7776, 0.5571, 0.9102], ["H", 0.2595, 0.8615, 0.866], ["H", 0.2216, 0.7043, 0.8819], ["H", 0.9346, 0.6507, 0.8881]]}, "definitions": "The barrier for holes is the channel's valence edge less the insulator's, and that for electrons is the insulator's conduction edge less the channel's. By our own rule, the glass's valence edge passes over one filled level for every 20 anions, which in oxides usually puts it 0.2 to 0.7 eV under the highest, and with nitrogen can put it further. Its conduction edge passes over up to as many empty levels that are spread over fewer than ten atoms.", "run_times": ["r²SCAN and HSE06 on the channel in our DFT code, 2 runs (3 to 12 atoms): 24 to 45 s each on 16 vCPUs (AMD EPYC, Intel Xeon).", "melt, quench and vibrations of the glass with PET-MAD, 6 runs (104 atoms): 945 to 2,884 s each on 4 vCPUs (AMD EPYC, Intel Xeon).", "r²SCAN relaxation of the glass in our DFT code, 6 runs (104 atoms): 218 to 362 s each on 16 vCPUs (AMD EPYC, Intel Xeon).", "levels of the glass in our DFT code, once with HSE06 and twice with dielectric-dependent PBE0, 6 runs (104 atoms): 527 to 971 s each on 16 vCPUs (AMD EPYC, Intel Xeon).", "melt and quench of the film with PET-MAD, 16 runs (132 atoms): 1,892 to 2,523 s each on 4 vCPUs (AMD EPYC).", "relaxation of the sheet on the film with PET-MAD and D3, 16 runs (168 atoms): 308 to 618 s each on 4 vCPUs (AMD EPYC, Intel Xeon).", "r²SCAN+rVV10 relaxation of the stack in our DFT code, 16 runs (168 atoms): 92 to 351 s each on 16 vCPUs (AMD EPYC, Intel Xeon)."]}